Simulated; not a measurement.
{"formula": "C15H18N2O2", "space_group": "P1", "property": "relaxed structure and formation energy", "method": {"name": "r²SCAN+rVV10", "program": "dft", "known_error": "On molecular and organic crystals with hydrogen in our tests, none with a Hubbard U, it put 14 formation energies 0.1 eV per atom below their measured enthalpies, and made volumes 5% too small, on average. Its competing phases and elements may have used any of our builds. Put on one zero, their energies agreed within 0.13 meV per atom in nine of ten, but about one magnetic run in fifty ended in another state."}, "notes": ["The hull is built from a list of measured and predicted phases of these elements, in the same method. Most of those were relaxed by a learned potential and then loosely by DFT, which in a few left the potential's cell as it was.", "The formation energy leaves out zero-point energy, which matters with so much hydrogen, and in our tests those of compounds rich in N–H bonds lay 0.06 to 0.19 eV per atom below their measured enthalpies.", "The cohesive energy is relative to free atoms, and not to free molecules.", "An organic compound can lie far above the hull and still keep, since its bonds change only over high barriers.", "The groups are judged by their atoms' distances, and leave out bonds to metals.", "A label such as C1 counts that element's sites, in the structure's order.", "The formation energy is relative to graphite, H₂ molecules, O₂ molecules and N₂ molecules.", "Our list of phases has no other structure of this formula, so none was compared.", "In a crystal of molecules, the gap in r²SCAN+rVV10 was typically 35 to 45% narrower than by G₀W₀ in our tests."], "structure": {"cell": {"a": 6.179, "b": 9.42, "c": 11.984, "alpha": 71.82, "beta": 76.97, "gamma": 79.6}, "sites": [["C", "1a", 0, 0, 0], ["C", "1a", -0.0063, 0.6775, 0.3374], ["C", "1a", -0.0002, 0.7884, 0.2339], ["C", "1a", 0.0609, 0.1346, 0.2952], ["C", "1a", 0.0821, 0.5593, 0.9933], ["C", "1a", 0.1277, 0.6347, 0.8706], ["C", "1a", 0.1581, 0.5543, 0.5183], ["C", "1a", 0.1799, 0.5894, 0.3938], ["C", "1a", 0.2065, 0.9532, 0.0569], ["C", "1a", 0.221, 0.0884, 0.4769], ["C", "1a", 0.2528, 0.3341, 0.1424], ["C", "1a", 0.2603, 0.4595, 0.0487], ["C", "1a", 0.2679, 0.0735, 0.3492], ["C", "1a", 0.3306, 0.4698, 0.5757], ["C", "1a", 0.3765, 0.5317, 0.3295], ["C", "1a", 0.3471, 0.0423, 0.6692], ["C", "1a", 0.4168, 0.024, 0.5437], ["C", "1a", 0.468, 0.2648, 0.1833], ["C", "1a", 0.4976, 0.8596, 0.5481], ["C", "1a", 0.5257, 0.4144, 0.5105], ["C", "1a", 0.546, 0.4438, 0.3877], ["C", "1a", 0.7032, 0.6849, 0.0003], ["C", "1a", 0.7468, 0.7519, 0.8779], ["C", "1a", 0.7565, 0.1619, 0.784], ["C", "1a", 0.7739, 0.4023, 0.8264], ["C", "1a", 0.7748, 0.2329, 0.8789], ["C", "1a", 0.7859, 0.8559, 0.1917], ["C", "1a", 0.8681, 0.5893, 0.0577], ["C", "1a", 0.9609, 0.728, 0.8132], ["C", "1a", 0.984, 0.1687, 0.9344], ["H", "1a", 0.0252, 0.9362, 0.9341], ["H", "1a", 0.0046, 0.596, 0.5691], ["H", "1a", 0.1341, 0.187, 0.8655], ["H", "1a", 0.0743, 0.0304, 0.5255], ["H", "1a", 0.1765, 0.208, 0.4729], ["H", "1a", 0.2951, 0.6167, 0.8205], ["H", "1a", 0.2135, 0.9737, 0.7211], ["H", "1a", 0.3378, 0.8251, 0.2008], ["H", "1a", 0.2865, 0.1594, 0.6666], ["H", "1a", 0.2984, 0.9537, 0.3541], ["H", "1a", 0.312, 0.4459, 0.6718], ["H", "1a", 0.3937, 0.5525, 0.2339], ["H", "1a", 0.3608, 0.7898, 0.5888], ["H", "1a", 0.4294, 0.4861, 0.0093], ["H", "1a", 0.4876, 0.0083, 0.7165], ["H", "1a", 0.5563, 0.0901, 0.4974], ["H", "1a", 0.5657, 0.8441, 0.4598], ["H", "1a", 0.5391, 0.7077, 0.0514], ["H", "1a", 0.6148, 0.1033, 0.3039], ["H", "1a", 0.6294, 0.8158, 0.6018], ["H", "1a", 0.597, 0.2043, 0.7538], ["H", "1a", 0.6146, 0.8235, 0.834], ["H", "1a", 0.6268, 0.2138, 0.9494], ["H", "1a", 0.6274, 0.4525, 0.7844], ["H", "1a", 0.6597, 0.3469, 0.5553], ["H", "1a", 0.6948, 0.3969, 0.3372], ["H", "1a", 0.6496, -0.0078, 0.0554], ["H", "1a", 0.7631, 0.0397, 0.8174], ["H", "1a", 0.7732, 0.4555, 0.8951], ["H", "1a", 0.8261, 0.6554, 0.3847], ["H", "1a", 0.8318, 0.54, 0.1534], ["H", "1a", 0.8914, 0.1892, 0.7068], ["H", "1a", 0.9226, 0.4284, 0.7577], ["H", "1a", 0.915, 0.2945, 0.1702], ["H", "1a", 0.9899, 0.2298, 0.9974], ["H", "1a", 0.9972, 0.7821, 0.7179], ["O", "1a", 0.3819, 0.0064, 0.004], ["O", "1a", 0.6043, 0.8155, 0.2519], ["O", "1a", 0.644, 0.3206, 0.1317], ["O", "1a", 0.8922, 0.0699, 0.3386], ["N", "1a", 0.0636, 0.262, 0.2025], ["N", "1a", 0.1935, 0.8496, 0.1653], ["N", "1a", 0.4631, 0.1432, 0.2775], ["N", "1a", 0.7978, 0.9618, 0.0864]], "relaxed_in": "r²SCAN+rVV10", "before_relaxation": {"source": "a measured one from the Crystallography Open Database", "space_group": "P1", "cell": {"a": 6.238, "b": 9.825, "c": 12.543, "alpha": 69.34, "beta": 78.05, "gamma": 79.4}, "sites": [["C", "1a", 0, 0, 0], ["C", "1a", 0.0012, 0.6791, 0.3288], ["C", "1a", 0.0043, 0.7892, 0.2293], ["C", "1a", 0.0888, 0.1364, 0.2867], ["C", "1a", 0.0926, 0.5573, 0.9936], ["C", "1a", 0.1263, 0.629, 0.8753], ["C", "1a", 0.1804, 0.5599, 0.502], ["C", "1a", 0.1899, 0.5908, 0.3849], ["C", "1a", 0.2061, 0.953, 0.0573], ["C", "1a", 0.2562, 0.08, 0.4629], ["C", "1a", 0.2735, 0.335, 0.1376], ["C", "1a", 0.2757, 0.4588, 0.048], ["C", "1a", 0.2975, 0.0744, 0.3402], ["C", "1a", 0.3552, 0.4751, 0.5571], ["C", "1a", 0.3755, 0.532, 0.3256], ["C", "1a", 0.3863, 0.0322, 0.6488], ["C", "1a", 0.4469, 0.0128, 0.5308], ["C", "1a", 0.4902, 0.2653, 0.1785], ["C", "1a", 0.515, 0.8547, 0.5418], ["C", "1a", 0.5375, 0.4196, 0.4966], ["C", "1a", 0.5466, 0.4465, 0.382], ["C", "1a", 0.7237, 0.683, 0], ["C", "1a", 0.758, 0.7479, 0.8831], ["C", "1a", 0.7706, 0.1623, 0.7836], ["C", "1a", 0.7814, 0.3935, 0.818], ["C", "1a", 0.7825, 0.2285, 0.8718], ["C", "1a", 0.7907, 0.8575, 0.1859], ["C", "1a", 0.8902, 0.5873, 0.0559], ["C", "1a", 0.9587, 0.723, 0.8208], ["C", "1a", 0.9828, 0.1648, 0.9337], ["H", "1a", 0.0159, 0.9485, 0.944], ["H", "1a", 0.0565, 0.596, 0.5442], ["H", "1a", 0.115, 0.1845, 0.8771], ["H", "1a", 0.1286, 0.03, 0.505], ["H", "1a", 0.2195, 0.1817, 0.4594], ["H", "1a", 0.2634, 0.6136, 0.8322], ["H", "1a", 0.2768, 0.9697, 0.6953], ["H", "1a", 0.3149, 0.8207, 0.1922], ["H", "1a", 0.3285, 0.1325, 0.6401], ["H", "1a", 0.3292, 0.971, 0.3453], ["H", "1a", 0.3483, 0.456, 0.6357], ["H", "1a", 0.3847, 0.5504, 0.2469], ["H", "1a", 0.3877, 0.8027, 0.5706], ["H", "1a", 0.4151, 0.4872, 0.0148], ["H", "1a", 0.5155, 0.0068, 0.6855], ["H", "1a", 0.5734, 0.0663, 0.4892], ["H", "1a", 0.5806, 0.8468, 0.4676], ["H", "1a", 0.588, 0.7028, 0.0425], ["H", "1a", 0.6132, 0.1067, 0.292], ["H", "1a", 0.6202, 0.8133, 0.5943], ["H", "1a", 0.644, 0.2095, 0.7464], ["H", "1a", 0.6442, 0.8092, 0.8459], ["H", "1a", 0.65, 0.21, 0.9299], ["H", "1a", 0.6526, 0.4348, 0.7815], ["H", "1a", 0.6546, 0.3637, 0.5338], ["H", "1a", 0.6689, 0.407, 0.3411], ["H", "1a", 0.6796, 0.0096, 0.0626], ["H", "1a", 0.7582, 0.0596, 0.8202], ["H", "1a", 0.7795, 0.435, 0.877], ["H", "1a", 0.8623, 0.6548, 0.3677], ["H", "1a", 0.8654, 0.5434, 0.1355], ["H", "1a", 0.9019, 0.175, 0.7273], ["H", "1a", 0.9113, 0.4148, 0.7617], ["H", "1a", 0.9651, 0.3001, 0.172], ["H", "1a", 0.98, 0.2161, 0.9875], ["H", "1a", 0.983, 0.7693, 0.7414], ["O", "1a", 0.3766, 0.0042, 0.0065], ["O", "1a", 0.6142, 0.8188, 0.2443], ["O", "1a", 0.6606, 0.3202, 0.128], ["O", "1a", 0.9256, 0.0726, 0.329], ["N", "1a", 0.089, 0.2618, 0.196], ["N", "1a", 0.1948, 0.8508, 0.1629], ["N", "1a", 0.4874, 0.1463, 0.2707], ["N", "1a", 0.8025, 0.9608, 0.0826]]}}, "values": {"formation_energy_eV_per_atom": -0.188, "energy_above_hull_meV_per_atom": 137, "cohesive_energy_eV_per_atom": 4.86, "band_gap_eV": 2.87, "gap_is_direct": true, "least_direct_gap_eV": 2.87, "density_g_per_cm3": 1.34, "volume_Å3_per_atom": 8.66, "magnetic_order": "none", "covalent_groups_of_non_metals_per_formula_unit": {"C15H18N2O2": 1}, "dimensions_of_bonding": 0, "is_polar": true, "nearest_neighbours_Å": {"H–N": 1.02, "C–H": 1.08, "C–O": 1.23, "C–C": 1.35}, "neighbours": {"C1 and C13": "1 H at 1.10 Å, 1 N at 1.45 Å and 2 C at 1.50 to 1.54 Å", "C2, C6, C7, C12, C14, C15, C20, C21, C22, C23, C28 and C29": "1 H at 1.08 to 1.09 Å and 2 C at 1.35 to 1.46 Å (C–C–C 120 to 131°)", "C3 and C11": "2 C at 1.35 to 1.49 Å and 1 N at 1.40 Å", "C4, C9, C18 and C27": "1 O at 1.23 to 1.24 Å, 1 N at 1.33 to 1.36 Å and 1 C at 1.48 to 1.51 Å", "C5 and C8": "3 C at 1.40 to 1.46 Å", "C10 and C30": "2 H at 1.09 to 1.10 Å (107 to 108° apart) and 2 C at 1.53 to 1.54 Å (C–C–C 114 to 115°)", "C16, C19, C24 and C25": "3 H at 1.09 to 1.10 Å and 1 C at 1.52 to 1.53 Å", "C17 and C26": "1 H at 1.09 to 1.10 Å and 3 C at 1.52 to 1.53 Å", "H1, H2, H3, H4, H5, H6, H7, H9, H10, H11, H12, H13, H14, H15, H16, H17, H18, H20, H21, H22, H23, H24, H25, H26, H28, H29, H30, H31, H32, H33, H35 and H36": "1 C at 1.08 to 1.10 Å", "H8, H19, H27 and H34": "1 N at 1.02 to 1.03 Å, facing 1 O at 1.79 to 1.86 Å (N–H···O 169 to 170°)", "O1, O2, O3 and O4": "1 C at 1.23 to 1.24 Å", "N1, N2, N3 and N4": "1 H at 1.02 to 1.03 Å and 2 C at 1.33 to 1.45 Å (C–N–C 125 to 127°)"}, "lowest_mixture_of_other_formulas": [{"formula": "NH3·H2O", "space_group": "Pbca", "share_of_atoms": 0.378, "formation_energy_eV_per_atom": -0.675}, {"formula": "C", "share_of_atoms": 0.351}, {"formula": "CH4", "space_group": "I-43m", "share_of_atoms": 0.27, "formation_energy_eV_per_atom": -0.258, "structure_is_from": "the Materials Project"}], "energy_above_that_mixture_meV_per_atom": 137}, "measured": ["Measured at an unlisted temperature: a = 6.238 Å, b = 9.825 Å, c = 12.543 Å, α = 69.34°, β = 78.05° and γ = 79.40° (Bagaria et al., Acta Crystallographica C, 2005; COD 2014633). The relaxed volume is 8.2% smaller. In the measured cell, the relaxed fractional coordinates put every atom but H within 0.26 Å of its measured place, and every H within 0.43 Å. A measured place of H is often rough, above all where it was found with X-rays, which hardly see H and put it too near the atom that it is bonded to."], "notes_on_the_results": {"notes": ["DFT reaches this structure both by itself and after a learned potential has taken the relaxation's first steps. No distortion of lower symmetry was looked for, except any that an order of spins or orbitals brings, so the crystal may be unstable against one.", "Its volume ends 8% smaller than in the measured structure from which it began. The calculation leaves out thermal and zero-point expansion.", "The strongest bonds, judged by their lengths, form separate C₁₅H₁₈O₂N₂ groups, and the shortest contact between those is H–O at 1.79 Å. Between atoms other than H it is O–N at 2.82 Å.", "No moments survive from a start with parallel spins.", "The band gap is direct, at Γ. The valence bands are as high at a point near k = (0.08, 0.33, 0.42), to within 0.01 eV. Here k is in the reciprocal axes of the conventional cell."]}, "run_times": {"relaxation_and_ground_state": ["The learned potential PET-MAD, first guess at the structure, which DFT may not use (74 atoms): 74 s on 4 vCPUs (Intel Xeon).", "r²SCAN+rVV10 single point, 2 runs (74 atoms, spin-polarised): 27 s (18 k-points) and 29 s (16 k-points) on 16 vCPUs.", "r²SCAN+rVV10 relaxation, 5 runs (74 atoms): from 12 s (12 k-points, 2 steps) to 52 s (72 k-points, 2 steps) on 16 vCPUs, summing to 2.7 min.", "r²SCAN+rVV10 single point with band energies, 2 runs (74 atoms, 16 k-points): 26 s (bands at 30 k-points) and 48 s (bands at 81 k-points) on 16 vCPUs (AMD EPYC).", "Together these used 83 vCPU-minutes."]}}